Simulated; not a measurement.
{"material": "amorphous Ge₃₆As₂₅Te₃₉", "family": "selector and phase-change alloys", "design": {"base": "Ge", "second": "Te", "second_percent": 39, "third": "As", "third_percent": 25, "fourth": null, "fourth_percent": 0}, "nominal_atomic_percent": {"As": 25.0, "Ge": 36.0, "Te": 39.0}, "method": "One cell of this glass, which learned potentials quenched from the melt and DFT then relaxed. One cell's values scatter about the glass's. The melts were cooled under a load, which was chosen to bring six trial glasses near their measured densities. So fast a quench leaves more disorder than a real glass has, and the composition may really crystallise or unmix. VASP then calculated the cells in r²SCAN+rVV10 at one k-point, without spin. A cell counts as relaxed if no force is over 0.15 eV/Å. A learned potential proposes how the ions follow a strain or a field, and directions in which it slides are pinned. That can leave one cell's modulus a fifth too high. The moduli are Voigt's averages, an upper bound. Neighbours are counted within 0.4 Å of the sum of their covalent radii but not across four-membered rings, and their means are over the atoms. The mean bond length averages each kind of bond's median. The formation energy is from the elements' crystals and molecules, whose runs had their own cutoff and k-meshes, with no correction. The electrons' responses are plain r²SCAN's. The spectrum is of independent electrons on a finer mesh, with the empty bands raised by HSE06's shift. Tauc's line is fitted where α is 100,000 to 400,000 per cm. The index is at 1550 nm, from that spectrum alone. The index leaves out the defects' absorption, below the Tauc gap or under 0.25 eV in r²SCAN. A nearly gapless cell's index can be a fifth from the others'.", "check_against_measurements": {"summary": "Against measurements on chalcogenide films and glasses, this method's mean error, and its root-mean-square error in a change, were: density 3% low and 4% (32 cases, and 1 with no value); Young's modulus 14% low and 20% (32 cases); index 7% high and 11% (18 cases); dielectric constant κ 4% high and 24% (8 cases, and 2 with no value); Tauc gap 22% low and 29% (27 cases). Over amorphous materials of all sorts, they were 1% high and 2% for 50 bond lengths, and 1% high and 13% for 53 coordination numbers. Between like materials the Tauc gap did no better than predicting no change. There were too few cases to judge dielectric constant κ. No formation energy or thermal conductivity was compared.", "properties": {"density": {"bar": "met", "least_change_taken_as_resolved": "10%"}, "Young's modulus": {"bar": "missed, with an error in a change of 20%, against a bar of 13% and 44% for predicting no change", "least_change_taken_as_resolved": "22%"}, "refractive index": {"bar": "missed, with an error in a change of 11%, against a bar of 3.5% and 22% for predicting no change", "least_change_taken_as_resolved": "13%"}, "mean bond length": {"bar": "missed, with an error in a change of 2.7% among films, against a bar of 2% and 22% for predicting no change", "least_change_taken_as_resolved": "4%"}, "mean coordination number": {"bar": "missed, with an error in a change of 13% (15% among films), against a bar of 10% and 69% for predicting no change", "least_change_taken_as_resolved": "17%"}}, "failed": {"Tauc gap, between like materials": "an error in a change of 29%, against a bar of 9% and 24% for predicting no change"}}, "atoms_in_the_cell": {"As": 26, "Ge": 37, "Te": 40}, "density_g_per_cm3": 5.269, "youngs_modulus_gpa": 29.382, "mean_coordination": 2.99, "mean_bond_length_angstrom": 2.589, "formation_energy_ev_per_atom": 0.064, "static_dielectric_constant": 21.789, "refractive_index": 4.355, "tauc_gap_ev": 0.531, "bulk_modulus_gpa": 23.418, "shear_modulus_gpa": 11.38, "electronic_dielectric_constant": 15.675, "hse06_gap_between_levels_at_gamma_ev": 0.704, "failures": [], "structure_from_the_learned_potential": {"cubic_cell_side_angstrom": 14.518, "positions_angstrom": {"As": [[13.414, 12.657, 10.552], [4.242, 7.814, 8.051], [6.381, 5.367, 9.023], [8.171, 13.983, 7.461], [7.785, 12.171, 1.474], [13.289, 3.05, 3.74], [5.65, 13.318, 4.405], [2.186, 11.328, 3.94], [4.071, 8.057, 4.082], [6.924, 9.713, 5.577], [5.51, 11.227, 6.847], [3.423, 10.057, 7.486], [7.828, 7.268, 9.654], [5.867, 8.736, 9.68], [1.109, 2.316, 7.216], [9.776, 9.45, 3.736], [13.413, 13.363, 8.197], [5.899, 1.012, 3.296], [2.391, 9.325, 5.354], [6.964, 10.754, 8.739], [13.598, 0.408, 11.529], [10.274, 0.771, 2.366], [5.84, 9.612, 3.328], [7.966, 12.564, 3.927], [8.19, 3.666, 8.825], [8.696, 1.498, 6.139]], "Ge": [[11.394, 6.285, 1.791], [9.3, 10.211, 1.457], [10.959, 12.899, 13.412], [7.73, 0.359, 11.431], [11.122, 1.717, 6.606], [2.851, 1.007, 5.872], [11.059, 11.242, 4.807], [5.903, 6.692, 13.138], [1.256, 10.081, 1.991], [10.951, 12.522, 10.83], [12.497, 9.945, 6.337], [11.841, 8.4, 2.989], [8.35, 8.181, 0.367], [8.326, 0.493, 3.869], [10.151, 5.122, 8.36], [9.887, 2.993, 1.419], [1.958, 6.478, 10.077], [4.479, 11.658, 2.99], [13.457, 4.92, 1.568], [2.162, 5.189, 13.824], [11.403, 8.981, 8.351], [5.579, 7.696, 6.002], [1.026, 0.141, 8.506], [2.298, 2.782, 2.629], [6.315, 4.844, 11.491], [13.195, 10.226, 1.937], [13.574, 3.946, 8.516], [4.848, 12.037, 0.54], [7.452, 0.71, 13.889], [4.321, 10.014, 13.537], [5.834, 12.158, 10.426], [13.123, 7.434, 9.26], [9.471, 14.286, 9.672], [9.248, 13.939, 0.528], [13.392, 1.413, 1.595], [4.363, 4.575, 4.971], [2.53, 2.827, 10.865]], "Te": [[3.058, 13.452, 7.425], [6.864, 5.551, 5.444], [12.743, 12.435, 3.221], [4.535, 3.188, 12.526], [10.294, 6.72, 13.979], [7.227, 8.897, 12.634], [9.363, 7.498, 7.37], [13.392, 13.783, 13.918], [7.643, 3.196, 0.124], [0.62, 4.473, 11.602], [2.181, 0.304, 3.467], [0.369, 6.164, 7.727], [13.22, 7.776, 5.088], [11.753, 5.477, 10.418], [6.37, 6.653, 1.202], [5.019, 0.153, 0.246], [11.729, 4.305, 6.386], [3.445, 7.329, 12.568], [0.264, 8.469, 10.922], [8.583, 3.496, 11.451], [1.144, 2.336, 0.373], [5.282, 2.107, 5.778], [9.696, 4.863, 3.196], [2.044, 11.439, 14.421], [1.007, 4.225, 4.381], [3.575, 11.205, 11.229], [4.491, 4.081, 2.287], [12.067, 3.198, 14.432], [1.76, 0.223, 11.125], [14.507, 6.892, 14.485], [7.661, 12.25, 12.278], [1.942, 7.533, 1.97], [5.579, 0.205, 9.898], [11.326, 1.573, 9.245], [10.411, 9.943, 10.577], [0.058, 11.161, 7.271], [10.152, 12.304, 7.005], [13.265, 0.852, 5.35], [3.213, 3.458, 8.439], [11.432, 10.414, 14.3]]}}, "structure_relaxed_by_dft": {"cubic_cell_side_angstrom": 14.533, "positions_angstrom": {"As": [[13.372, 12.702, 10.578], [4.293, 7.784, 8.074], [6.427, 5.424, 8.976], [8.314, 13.953, 7.486], [7.772, 12.207, 1.536], [13.328, 2.876, 3.82], [5.814, 13.306, 4.55], [2.279, 11.311, 4.078], [4.122, 8.071, 4.101], [6.963, 9.703, 5.572], [5.446, 11.185, 6.788], [3.426, 9.992, 7.537], [7.899, 7.346, 9.616], [5.891, 8.804, 9.671], [0.847, 2.41, 7.249], [9.878, 9.362, 3.663], [13.397, 13.421, 8.213], [6.123, 0.974, 3.379], [2.422, 9.264, 5.399], [6.917, 10.845, 8.689], [13.526, 0.416, 11.639], [10.338, 0.714, 2.305], [5.895, 9.605, 3.321], [8.095, 12.495, 3.962], [8.228, 3.709, 8.849], [8.89, 1.447, 6.164]], "Ge": [[11.449, 6.346, 1.849], [9.173, 10.177, 1.46], [10.852, 12.865, 13.399], [7.647, 0.405, 11.445], [11.292, 1.681, 6.69], [2.907, 1.117, 5.802], [11.047, 11.293, 4.67], [5.769, 6.726, 13.071], [1.254, 9.987, 2.201], [10.887, 12.587, 10.834], [12.537, 10.014, 6.237], [12.018, 8.553, 2.802], [8.239, 8.129, 0.38], [8.513, 0.409, 3.92], [10.253, 5.088, 8.359], [9.889, 2.981, 1.432], [1.914, 6.554, 10.192], [4.548, 11.69, 3.126], [13.468, 4.889, 1.635], [2.133, 5.26, 13.904], [11.457, 9.008, 8.239], [5.648, 7.667, 6.024], [0.974, 0.23, 8.521], [2.329, 2.634, 2.664], [6.242, 4.881, 11.458], [13.311, 10.267, 1.409], [13.634, 3.926, 8.532], [4.829, 12.146, 0.661], [7.348, 0.744, 13.922], [4.399, 10.146, 13.61], [5.74, 12.262, 10.35], [13.115, 7.473, 9.305], [9.465, 14.413, 9.738], [9.192, 13.954, 0.493], [13.448, 1.371, 1.533], [4.44, 4.326, 5.097], [2.457, 2.904, 10.859]], "Te": [[3.037, 13.559, 7.483], [6.876, 5.473, 5.535], [12.67, 12.387, 2.923], [4.504, 3.145, 12.462], [10.298, 6.737, 14.086], [7.313, 8.789, 12.544], [9.44, 7.436, 7.272], [13.358, 13.667, 13.959], [7.621, 3.233, 0.171], [0.56, 4.497, 11.682], [2.408, 0.125, 3.35], [0.343, 6.205, 7.795], [13.287, 7.841, 4.992], [11.555, 5.748, 10.546], [6.191, 6.673, 1.128], [4.894, 0.237, 0.227], [11.884, 4.259, 6.347], [3.312, 7.484, 12.677], [0.218, 8.559, 10.968], [8.562, 3.64, 11.504], [1.142, 2.463, 0.363], [5.568, 1.924, 5.813], [9.667, 4.901, 3.179], [2.122, 11.372, 0.08], [1.041, 4.079, 4.472], [3.554, 11.331, 11.32], [4.53, 3.929, 2.409], [12.046, 3.223, 14.435], [1.668, 0.298, 11.16], [0.005, 6.884, 0.086], [7.612, 12.315, 12.163], [2.116, 7.446, 2.102], [5.526, 0.3, 9.839], [11.332, 1.696, 9.353], [10.4, 9.988, 10.437], [0.058, 11.251, 7.276], [10.292, 12.264, 7.014], [13.321, 0.696, 5.337], [3.086, 3.441, 8.394], [10.914, 10.312, 14.027]]}}, "run_times": ["melt and quench on a learned NEP in LAMMPS, and an anneal on PET-MAD-S 1.6, 6 runs (97 to 103 atoms): 1,156 to 1,306 s each on 4 vCPUs (AMD EPYC).", "r²SCAN+rVV10 relaxation in VASP, 6 runs (97 to 103 atoms): 734 to 2,142 s each on 16 vCPUs (AMD EPYC, Intel Xeon).", "r²SCAN response to a field in VASP, 3 runs (97 to 103 atoms): 2,105 to 2,294 s each on 16 vCPUs (AMD EPYC, Intel Xeon).", "r²SCAN+rVV10 force constants in VASP, 3 runs (97 to 103 atoms): 524 to 556 s each on 16 vCPUs (AMD EPYC, Intel Xeon).", "r²SCAN+rVV10 elastic constants in VASP, 6 runs (97 to 103 atoms): 951 to 1,643 s each on 16 vCPUs (AMD EPYC, Intel Xeon).", "HSE06 levels in VASP, 4 runs (97 to 103 atoms): 124 to 301 s each on 16 vCPUs (AMD EPYC).", "r²SCAN optical spectrum in VASP, 4 runs (97 to 103 atoms): 440 to 721 s each on 16 vCPUs (AMD EPYC, Intel Xeon).", "r²SCAN response to a field in VASP, with no result: 98 s on 16 vCPUs (AMD EPYC)."]}